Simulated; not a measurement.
{"formula": "ZnTe", "space_group": "P6_3mc", "property": "spontaneous polarisation and its reversal", "method": {"name": "r²SCAN+rVV10, with a search for a non-polar structure from which the Berry phase could be followed, at 0 K", "program": "The DFT code, with our own scripts for that search"}, "notes": ["The reference was relaxed with its symmetry held, and is given with its own axes, origin and order of sites.", "The values leave out spin–orbit coupling.", "The remaining notes are on the crystal's structure and ground state.", "A real form can lie above another if it is made at high pressure or temperature. DFT can also misrank two forms, as r²SCAN puts rutile above anatase, and hcp Co above bcc.", "The gap in r²SCAN+rVV10 is typically 20 to 30% too narrow, by our tests.", "With spin–orbit coupling a gap in r²SCAN+rVV10 is usually too narrow, so it needn't be nearer the real one than the gap without."], "caution": "Some of these results are doubtful; see the notes after them.", "structure": {"cell": {"a": 4.288, "c": 7.066}, "sites": [["Zn", "2b", "1/3", "2/3", 0], ["Te", "2b", "1/3", "2/3", 0.3732]], "relaxed_in": "r²SCAN+rVV10", "starting_structure": "a measured one from the Crystallography Open Database"}, "values": {"spontaneous_polarisation_μC_per_cm2": null, "switching_barrier_upper_bound_meV_per_atom": null, "polar_well_depth_upper_bound_meV_per_atom": null, "ideal_switching_field_upper_bound_MV_per_cm": null, "reference_energy_above_the_crystal_meV_per_atom": 222, "reference_structure": {"space_group": "P6_3/mmc", "cell": {"a": 4.445, "c": 6.797}, "sites": [["Zn", "2c", "1/3", "2/3", 0.25], ["Te", "2d", "1/3", "2/3", 0.75]]}}, "ground_state": {"method": "r²SCAN+rVV10", "program": "dft", "energy_above_hull_meV_per_atom": 6, "magnetic_order": "none"}, "notes_on_the_results": {"notes": ["No polarisation or barrier is given. The reference is a non-polar structure halfway to the reversed crystal, but it has no gap, or one under 0.15 eV, in r²SCAN+rVV10 (whose gaps are usually too narrow). Routes that move the atoms far, as a large turn of a group does, or that shear the cell much, as sliding layers do, aren't tried.", "With no path to it, a reference this high says little of how firmly the crystal is polar, and no depth is given for the polar well.", "The remaining notes are on the crystal's structure and ground state.", "The crystal lies 6 meV per atom above another structure of this formula, a measured one (COD 1523214) in space group F-43m."], "on_the_method": {"known_error": "In our tests on eight crystals a second program repeated the reference's energy within about 4 meV per atom, but those references all had sound paths to their crystals, and lay less than 200 meV per atom above them."}}, "run_times": {"this_property": ["r²SCAN+rVV10 relaxation, 3 runs (4 atoms): from 20 s (245 k-points, 6 steps) to 37 s (108 k-points, 11 steps) on 4 vCPUs (AMD EPYC), summing to 86 s.", "r²SCAN+rVV10 relaxation (4 atoms, 2,250 k-points, 6 steps): 17 s on 16 vCPUs (AMD EPYC).", "Together these used 10 vCPU-minutes."]}}